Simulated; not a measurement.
{"formula": "BaLa2GeN4", "space_group": "Cmcm", "property": "dielectric response", "method": {"name": "r²SCAN perturbation theory, at 0 K", "program": "dft", "known_error": "In our tests against measurements, in r²SCAN, electronic permittivities of main-group and closed-shell compounds were typically 4% too high (65 crystals)."}, "notes": ["In our tests on crystals that have gaps under 1.5 eV and no Pb or Bi, the electronic permittivity was up to 40% off.", "The indices and the reflectance, at normal incidence, hold well below the gap and above the vibrations, and the polarisability is by Clausius and Mossotti's relation. A single permittivity is a mean over directions, and the single index and the reflectance follow from the mean electronic permittivity. The principal indices are listed lowest first, and the birefringence is their spread.", "Tensors have x along a and y in the plane of a and b, and a Born tensor is that of the atom at its site's listed position, with a row for each direction of the field. An element's sites are numbered in the structure's order.", "The listed frequencies are harmonic, at Γ and transverse, with each degenerate set given once, and a negative one is imaginary. Stability away from Γ wasn't calculated."], "caution": "Some of these results are doubtful; see the notes after them.", "structure": {"cell": {"a": 3.611, "b": 12.745, "c": 12.383}, "sites": [["Ba", "4c", 0, 0.0901, 0.25], ["La", "8f", 0, 0.3695, 0.0412], ["Ge", "4c", 0, 0.8145, 0.25], ["N", "4a", 0, 0, 0], ["N", "4c", 0, 0.4022, 0.25], ["N", "8f", 0, 0.2623, 0.6254]], "relaxed_in": "r²SCAN", "starting_structure": "a calculated one from the Alexandria database"}, "values": {"static_permittivity": null, "electronic_permittivity": 7.17, "ionic_permittivity": null, "refractive_index": 2.68, "principal_refractive_indices": [2.635, 2.648, 2.748], "birefringence": 0.113, "reflectance_below_the_gap": 0.208, "electronic_polarisability_Å3_per_formula_unit": 22.9, "static_permittivity_tensor": null, "electronic_permittivity_tensor": [[7.55, 0, 0], [0, 7.01, 0], [0, 0, 6.94]], "born_charges_e": [{"site": "Ba", "mean": 2.56, "tensor": [[2.34, 0, 0], [0, 3.15, 0], [0, 0, 2.19]]}, {"site": "La", "mean": 4.18, "tensor": [[4.2, 0, 0], [0, 4.2, -0.21], [0, -0.09, 4.15]]}, {"site": "Ge", "mean": 3.05, "tensor": [[4.17, 0, 0], [0, 1.97, 0], [0, 0, 3.01]]}, {"site": "N1", "mean": -4.01, "tensor": [[-4.87, 0, 0], [0, -4.58, 0.84], [0, 0.65, -2.59]]}, {"site": "N2", "mean": -3.32, "tensor": [[-4.23, 0, 0], [0, -2.31, 0], [0, 0, -3.41]]}, {"site": "N3", "mean": -3.32, "tensor": [[-2.9, 0, 0], [0, -3.31, 0.43], [0, 0.48, -3.76]]}], "infrared_active_frequencies_cm-1": [-51, 41, 68, 72, 75, 112, 141, 142, 165, 214, 217, 225, 256, 330, 350, 372, 387, 473, 480, 674, 744], "permittivity_that_each_adds": null, "other_optical_frequencies_cm-1": [44, 62, 70, 71, 84, 90, 98, 120, 123, 160, 160, 180, 193, 226, 245, 264, 272, 295, 326, 382, 395, 457, 724, 726], "highest_polar_longitudinal_frequency_cm-1": 759}, "ground_state": {"method": "r²SCAN", "program": "dft", "energy_above_hull_meV_per_atom": 51, "magnetic_order": "none"}, "notes_on_the_results": {"notes": ["The least direct gap is only 0.97 eV in r²SCAN, whose gaps are usually too narrow, so the electronic permittivity and the figures that grow with it may be too large. In our tests r²SCAN's ε∞ was 7% above measurement in GaAs, but 29% in Cu₂O, whose band edge has d states.", "The static permittivity is too unsure to count as a result. A vibration at Γ is imaginary, at 51i cm⁻¹, so in r²SCAN the crystal would distort, unless zero-point motion or heat holds it. The ions' response holds only at a minimum. Moving the atoms along the vibration at 51i cm⁻¹ would lower the space group to Cmc2_1. From the electrons and the real vibrations alone, the static permittivity would be 308 along a, 36.1 along b and 21.5 along c, with a mean of 122. That leaves out a polar vibration that came out imaginary or at zero, so a real crystal's value may be far higher for a field along that vibration's dipole.", "The lowest optical vibration's kinetic energy is 43% N, 42% Ba and 13% La, and the highest one's 96% N.", "By site, the lowest vibration's kinetic energy is 42% Ba, 40% N1 and 13% La.", "The structure's symmetry forbids piezoelectricity.", "The remaining notes are on the crystal's structure and ground state.", "At its size, the gap in r²SCAN is typically 20 to 40% too narrow, by our tests, and can be under half the real one."]}, "run_times": {"this_property": ["r²SCAN DFPT Γ-point phonons, permittivity and Born charges with their ground state (16 atoms, 80 k-points, further k-points of its own for the field's response): 2.0 min on 16 vCPUs (Intel Xeon)."]}}